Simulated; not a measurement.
{"formula": "Rb4ScNp3S8", "space_group": "R-3m", "property": "orbital make-up of the electronic states", "method": {"name": "r²SCAN+rVV10, with Löwdin's projections of the states", "program": "our DFT code", "known_error": "In our tests on 61 crystals, our DFT code and VASP agreed within 0.05 eV on a centre and 1 point on a share nine times in ten, but another choice of orbitals often changes a share by 10 to 60% of itself, and typically moves a centre by 0.1 eV, or by 0.3 for an early metal's d and 0.7 for a metal's p."}, "notes": ["Our DFT code projects the states on free atoms' orbitals, made orthogonal by Löwdin's method, and our own script averages over energy, so counts and shares are approximate.", "A shell's centre is the mean energy of the middle 80% of its filled states, over all its element's atoms, and its marks are the means around their 10% and 90% points. Its count includes its share of the bonds, so a formally empty shell has one too.", "Energies are from the valence-band top, and states are counted down to −12 eV, or −17 for Rb 4p, Sc 3d, Np 6d and S 3p. A shell may have gaps between its marks, so its centre is a mean and needn't be a level. Weight in a distant band can pull a mark far out, and the centre too.", "In reality the 5f states of Np are much changed by spin–orbit coupling and by correlation, which are left out, so their figures are only a rough guide.", "The shares of the highest filled and the lowest empty state are means over any states that are degenerate with them. Those within 0.3 eV can differ, since a flatter band nearby can outweigh that state.", "The rest of the states lies in shells that aren't named, such as most elements' outer s, or in no orbital, as between the atoms. Most metals' empty p shells aren't projected on, so their neighbours' counts and shares take in part of that weight.", "The d shells of Sc and Np are wide enough to take in part of the neighbours' states, so their weight in the filled states can be too high.", "These states are calculated without spin–orbit coupling, which would split Rb 4p.", "The remaining notes are on the crystal's structure and ground state.", "A partly filled 5f shell has several states in r²SCAN, and a calculation can end in one that is up to 0.1 eV per atom above the lowest, with another gap and another ranking of the magnetic orders.", "The ground state's moments on neptunium are the spins alone, without the orbital moments that spin–orbit coupling brings. The real moments on neptunium, and their order, may be quite different, or they may vanish.", "r²SCAN puts the filled 5f levels of neptunium too high and the empty ones too low, so the real gap may be much wider than r²SCAN's.", "The ground state's two gaps alone don't show whether spin–orbit coupling has inverted the bands.", "With spin–orbit coupling a gap in r²SCAN+rVV10 is usually too narrow, unless the bands are inverted, so it needn't be nearer the real one than the gap without.", "r²SCAN+rVV10 can choose the wrong magnetic order, or give one to a crystal that really has none."], "caution": "The crystal's structure or ground state is in some doubt; see the notes after the results.", "structure": {"cell": {"a": 8.183, "c": 22.739}, "sites": [["Rb", "3a", 0, 0, 0], ["Rb", "9e", 0.5, 0, 0], ["Sc", "3b", 0, 0, 0.5], ["Np", "9d", 0.5, 0, 0.5], ["S", "6c", 0, 0, 0.2328], ["S", "18h", 0.1583, 0.8417, 0.5637]], "relaxed_in": "r²SCAN+rVV10", "starting_structure": "a calculated one from the Alexandria database"}, "values": {"filled_shells": {"Rb 4p": {"electrons_per_atom": 6.0, "centre_eV": -12.13, "lower_mark_eV": -12.9, "upper_mark_eV": -11.8}, "Sc 3d": {"electrons_per_atom": 1.5, "centre_eV": null, "lower_mark_eV": null, "upper_mark_eV": -2.1}, "Np 6d": {"electrons_per_atom": 2.0, "centre_eV": null, "lower_mark_eV": null, "upper_mark_eV": -2.6}, "Np 5f": {"electrons_per_atom": 4.2, "centre_eV": -0.74, "lower_mark_eV": -2.3, "upper_mark_eV": -0.3}, "S 3p": {"electrons_per_atom": 4.8, "centre_eV": -3.38, "lower_mark_eV": -4.5, "upper_mark_eV": -2.5}}, "shares_within_0.3_eV_of_the_valence_band_top_percent": {"Np 5f": 79, "S 3p": 15, "Np 6d": 3, "Sc 3d": 1, "the rest": 1}, "shares_within_0.3_eV_of_the_conduction_band_bottom_percent": {"Np 6d": 44, "Sc 3d": 25, "S 3p": 9, "Np 5f": 5, "the rest": 17}, "shares_of_the_highest_filled_state_percent": {"Np 5f": 77, "S 3p": 22, "the rest": 1}, "shares_of_the_lowest_empty_state_percent": {"Np 6d": 46, "Sc 3d": 28, "S 3p": 8, "the rest": 18}, "other_spins_edge_below_the_valence_band_top_eV": 2.18, "other_spins_edge_above_the_conduction_band_bottom_eV": 0.33, "top_and_bottom_have_opposite_spins": false}, "ground_state": {"method": "r²SCAN+rVV10", "program": "our DFT code", "energy_above_hull_meV_per_atom": 12, "magnetic_order": "ferromagnetic", "kind_of_order_is_decided_in_this_method": false}, "notes_on_the_results": {"notes": ["Part of Sc 3d lies far down, among the s bands, which pull its lower mark down to −9.0 eV, and can pull its centre too, which comes out at −3.64 eV, so neither is given as a value.", "Part of Np 6d lies far down, among the s bands, which pull its lower mark down to −13.2 eV, and can pull its centre too, which comes out at −5.12 eV, so neither is given as a value.", "The highest energy at which Rb 4p holds most of the states is −11.48 eV, and the next band begins 6.25 eV above that.", "The remaining notes are on the crystal's structure and ground state.", "The magnetic order is undecided, since the lowest states are too close to rank with confidence.", "The gap depends on the order: in r²SCAN+rVV10 and on the same k-points, another state, with opposed spins and no net moment, has a gap that is 0.12 eV wider."]}, "run_times": {"this_property": ["Our DFT code, r²SCAN+rVV10 single point with density of states (16 atoms, 5×5×5 k-mesh, 8×8×8 k-mesh for the density of states, spin-polarised): 2.4 min on 16 vCPUs (Intel Xeon)."]}}